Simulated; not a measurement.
{"formula": "NpZr3N6", "space_group": "R-3", "property": "Mössbauer parameters", "of": {"nucleus": "237Np"}, "method": {"name": "r²SCAN", "program": "dft", "known_error": "In our tests its isomer shifts missed 6 measured ones by 6 mm/s on average, of a range of 92."}, "notes": ["The parameters are for atoms at rest. They are calculated with harder PAW data than usual. Velocities are for the γ ray of 59.54 keV. The coupling is eQVzz, for the ground level's tabulated quadrupole moment Q of +3886 mb (Stone, IAEA, INDC(NDS)-0833, 2021). A site's number counts its element's sites in the structure's order.", "The isomer shift is against NpAl₂, from the density at the nucleus by a straight line that is fitted to the measured shifts of 6 sites. So few sites, of which only one is in a metal, make the known error itself unsure. The one of Np(VI) was missed by 16 mm/s when it was left out of the fit. We haven't compared this nucleus's calculated couplings with measured ones.", "Spin–orbit coupling is left out, which can move the gradients at and beside Np. In our tests it moved some heavy elements' by next to nothing, and Bi's in Bi₂Se₃ by over half.", "The gradients are those of the magnetic state, whose order, uneven filling of the orbitals or slight distortion can give a site a gradient or an asymmetry that the structure's symmetry forbids.", "The line was fitted to shifts from −57 to +35 mm/s, so one outside that range may be further off.", "The remaining notes are on the crystal's structure and ground state.", "A partly filled 5f shell has several states in r²SCAN, and a calculation can end in one that is up to 0.1 eV per atom above the lowest, with another gap and another ranking of the magnetic orders.", "The ground state's moments on neptunium are the spins alone, without the orbital moments that spin–orbit coupling brings. The real moments on neptunium, and their order, may be quite different, or they may vanish.", "r²SCAN puts the filled 5f levels of neptunium too high and the empty ones too low, so the real gap may be much wider than r²SCAN's.", "With spin–orbit coupling a gap in r²SCAN is usually too narrow, so it needn't be nearer the real one than the gap without.", "r²SCAN can choose the wrong magnetic order, or give one to a crystal that really has none."], "caution": "The crystal's structure or ground state is in some doubt; see the notes after the results.", "structure": {"cell": {"a": 9.233, "c": 10.906}, "sites": [["Np", "3a", 0, 0, 0], ["Np", "3b", 0, 0, 0.5], ["Zr", "18f", 0.0372, 0.2649, 0.2126], ["N", "18f", 0.028, 0.2145, 0.4029], ["N", "18f", 0.0285, 0.1875, 0.8737]], "relaxed_in": "r²SCAN", "starting_structure": "a calculated one from the Alexandria database"}, "values": {"sites": {"Np1": {"isomer_shift_mm_per_s": -59, "quadrupole_coupling_mm_per_s": null}, "Np2": {"isomer_shift_mm_per_s": -55, "quadrupole_coupling_mm_per_s": null}}, "mean_isomer_shift_mm_per_s": -57}, "ground_state": {"method": "r²SCAN", "program": "dft", "energy_above_hull_meV_per_atom": 0, "magnetic_order": "ferrimagnetic", "kind_of_order_is_decided_in_this_method": false}, "notes_on_the_results": {"notes": ["At Np1 the calculation gives a quadrupole coupling eQVzz of −95.54 mm/s, from Vzz = −48.8 along c and η = 0, with Vzz in 10²¹ V/m².", "At Np2 the calculation gives a quadrupole coupling eQVzz of +91.78 mm/s, from Vzz = +46.9 along c and η = 0, with Vzz in 10²¹ V/m².", "No quadrupole coupling is given as a value, since the f shell may be partly filled, and this calculation can't be relied on for which of its orbitals are filled.", "No hyperfine field is given, since at Np it usually comes mostly from the 5f electrons' orbital moment, which needs spin–orbit coupling.", "The remaining notes are on the crystal's structure and ground state.", "The magnetic order is undecided, since the lowest states are too close to rank with confidence."]}, "run_times": {"this_property": ["r²SCAN single point with electric field gradients (20 atoms, 128 k-points, spin-polarised, 800 eV cutoff): 50 s on 16 vCPUs (AMD EPYC)."]}}